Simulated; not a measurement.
{"formula": "C9H10Br3NO", "space_group": "P-1", "property": "electric field gradients and quadrupole couplings", "method": {"name": "r²SCAN+rVV10", "program": "dft", "known_error": "In our tests on 74 crystals, 83 quadrupole couplings of various elements lay typically 10% from the measured ones, and within 25% four times in five, though small ones can be far off."}, "notes": ["The gradients are for atoms at rest. Vzz is the tensor's principal value of largest size. A coupling is the size of eQVzz/h, for the isotope's tabulated quadrupole moment Q (Stone, IAEA, INDC(NDS)-0833, 2021). A site's number counts its element's sites in the structure's order.", "Our tests had no ²H, and no ¹⁴N in a molecule. Where water or a CH₃, NH₃ or NH₄ group turns, a measured coupling is an average, and can be far smaller.", "The remaining notes are on the crystal's structure and ground state.", "In a crystal of molecules, the gap in r²SCAN+rVV10 was typically 35 to 45% narrower than by G₀W₀ in our tests."], "caution": "Some of these results are doubtful; see the notes after them.", "values": {"sites": {"C1": {"Vzz_1e21_V_per_m2": -1.58, "asymmetry": 0.51}, "C2": {"Vzz_1e21_V_per_m2": 1.23, "asymmetry": 0.77}, "C3": {"Vzz_1e21_V_per_m2": 2.98, "asymmetry": 0.9}, "C4": {"Vzz_1e21_V_per_m2": 0.81, "asymmetry": 0.59}, "C5": {"Vzz_1e21_V_per_m2": 2.79, "asymmetry": 0.3}, "C6": {"Vzz_1e21_V_per_m2": 2.77, "asymmetry": 0.46}, "C7": {"Vzz_1e21_V_per_m2": 2.88, "asymmetry": 0.28}, "C8": {"Vzz_1e21_V_per_m2": -4.18, "asymmetry": 0.65}, "C9": {"Vzz_1e21_V_per_m2": 1.32, "asymmetry": 0.48}, "H1": {"Vzz_1e21_V_per_m2": 2.79, "asymmetry": 0.19, "isotope": "2H", "quadrupole_coupling_size_MHz": 0.193, "highest_NQR_line_MHz": 0.154}, "H2": {"Vzz_1e21_V_per_m2": 2.73, "asymmetry": 0.02, "isotope": "2H", "quadrupole_coupling_size_MHz": 0.188, "highest_NQR_line_MHz": 0.142}, "H3": {"Vzz_1e21_V_per_m2": 2.77, "asymmetry": 0.02, "isotope": "2H", "quadrupole_coupling_size_MHz": 0.191, "highest_NQR_line_MHz": 0.144}, "H4": {"Vzz_1e21_V_per_m2": 2.76, "asymmetry": 0.01, "isotope": "2H", "quadrupole_coupling_size_MHz": 0.191, "highest_NQR_line_MHz": 0.144}, "H5": {"Vzz_1e21_V_per_m2": 2.77, "asymmetry": 0.01, "isotope": "2H", "quadrupole_coupling_size_MHz": 0.191, "highest_NQR_line_MHz": 0.144}, "H6": {"Vzz_1e21_V_per_m2": 2.65, "asymmetry": 0.03, "isotope": "2H", "quadrupole_coupling_size_MHz": 0.183, "highest_NQR_line_MHz": 0.139}, "H7": {"Vzz_1e21_V_per_m2": 2.65, "asymmetry": 0.03, "isotope": "2H", "quadrupole_coupling_size_MHz": 0.183, "highest_NQR_line_MHz": 0.138}, "H8": {"Vzz_1e21_V_per_m2": 2.65, "asymmetry": 0.03, "isotope": "2H", "quadrupole_coupling_size_MHz": 0.183, "highest_NQR_line_MHz": 0.139}, "H9": {"Vzz_1e21_V_per_m2": 2.91, "asymmetry": 0.04, "isotope": "2H", "quadrupole_coupling_size_MHz": 0.201, "highest_NQR_line_MHz": 0.153}, "H10": {"Vzz_1e21_V_per_m2": 2.73, "asymmetry": 0.02, "isotope": "2H", "quadrupole_coupling_size_MHz": 0.188, "highest_NQR_line_MHz": 0.142}, "O": {"Vzz_1e21_V_per_m2": 16.5, "asymmetry": 0.89, "isotope": "17O", "quadrupole_coupling_size_MHz": 10.2, "highest_NQR_line_MHz": 2.74}, "N": {"Vzz_1e21_V_per_m2": -10.2, "asymmetry": 0.07, "isotope": "14N", "quadrupole_coupling_size_MHz": 5.04, "highest_NQR_line_MHz": 3.87}, "Br1": {"Vzz_1e21_V_per_m2": 77.0, "asymmetry": 0.09, "Vzz_axis": "towards a neighbouring C", "isotope": "79Br", "quadrupole_coupling_size_MHz": 575, "highest_NQR_line_MHz": 288}, "Br2": {"Vzz_1e21_V_per_m2": 77.5, "asymmetry": 0.03, "Vzz_axis": "towards a neighbouring C", "isotope": "79Br", "quadrupole_coupling_size_MHz": 579, "highest_NQR_line_MHz": 289}, "Br3": {"Vzz_1e21_V_per_m2": 75.9, "asymmetry": 0.05, "Vzz_axis": "towards a neighbouring C", "isotope": "79Br", "quadrupole_coupling_size_MHz": 567, "highest_NQR_line_MHz": 284}}}, "structure": {"cell": {"a": 7.015, "b": 7.867, "c": 10.521, "alpha": 77.56, "beta": 79.49, "gamma": 66.96}, "sites": [["C", "2i", 0.0177, 0.4159, 0.2037], ["C", "2i", 0.0553, 0.1288, 0.7544], ["C", "2i", 0.1416, 0.5422, 0.677], ["C", "2i", 0.1491, 0.8303, 0.1552], ["C", "2i", 0.1599, 0.2488, 0.7899], ["C", "2i", 0.2079, 0.6299, 0.1342], ["C", "2i", 0.2432, 0.3601, 0.6772], ["C", "2i", 0.2547, 0.3197, 0.2306], ["C", "2i", 0.318, 0.478, 0.2419], ["H", "2i", -0.0008, 0.6524, 0.9618], ["H", "2i", 0.0251, 0.1711, 0.652], ["H", "2i", 0.1265, 0.924, 0.0614], ["H", "2i", 0.1526, -0.0195, 0.768], ["H", "2i", 0.2707, 0.8482, 0.1967], ["H", "2i", 0.254, 0.5199, 0.3384], ["H", "2i", 0.2827, 0.1618, 0.8527], ["H", "2i", 0.2985, 0.605, 0.0395], ["H", "2i", 0.3739, 0.2977, 0.608], ["H", "2i", 0.4864, 0.4404, 0.2311], ["O", "2i", 0.0443, 0.6796, 0.8666], ["N", "2i", 0.0057, 0.607, 0.1364], ["Br", "2i", 0.2194, 0.7288, 0.5612], ["Br", "2i", 0.3177, 0.1218, 0.3824], ["Br", "2i", 0.4177, 0.2051, 0.0762]], "relaxed_in": "r²SCAN+rVV10", "starting_structure": "a measured one from the Crystallography Open Database"}, "ground_state": {"method": "r²SCAN+rVV10", "program": "dft", "energy_above_hull_meV_per_atom": 275, "magnetic_order": "none"}, "notes_on_the_results": {"notes": ["By Löwdin's projections, Br1's p orbital along the axis of Vzz holds 1.19 electrons, and the two across it 1.94 each on average; Br2's p orbital along the axis of Vzz holds 1.20 electrons, and the two across it 1.95 each on average; Br3's p orbital along the axis of Vzz holds 1.21 electrons, and the two across it 1.95 each on average. These counts move charge from anions to cations, so they compare only between sites with like neighbours, and to about 0.03 electron. In our tests such counts followed large changes of a gradient, but not always those of about 10%.", "Where the asymmetry is near 1, Vzz's sign and axis say little."]}, "run_times": {"this_property": ["r²SCAN+rVV10 single point with electric field gradients (48 atoms, 90 k-points): 19 s on 16 vCPUs (AMD EPYC).", "r²SCAN+rVV10 single point (48 atoms, 90 k-points): 36 s on 16 vCPUs (AMD EPYC).", "Together these used 15 vCPU-minutes."]}}